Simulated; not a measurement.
{"formula": "SrCaN2", "space_group": "C2/m", "property": "lattice thermal conductivity", "of": {"temperature_K": 300}, "method": {"name": "the phonons' Boltzmann equation with three-phonon, four-phonon and isotope scattering but none by spins, and wave-like tunnelling between branches, on forces from r²SCAN", "program": "The DFT code, and phono3py 4.13, with our own scripts for the force constants, the four-phonon rates and the isotopes' scattering", "known_error": "In our test of r²SCAN near 300 K on 44 crystals that are bonded in three dimensions, it lay typically 13% above single crystals' measured values and 50% above polycrystals', and one in ten was off by a factor of 2. None of those was a metal or a magnet, or held hydrogen. Our first tests had four-phonon rates from the quartic constants alone. With this record's method, on r²SCAN's or r²SCAN+rVV10's forces from the DFT code, 68 crystals' conductivities near 300 K lay a median of 12% above their measured values, and missed them by a factor of 1.3 on average. Most of those have no molecular ion."}, "notes": ["Sr and Ca are ordered here on sites with like surroundings, over which a real sample may mix them at random. The conductivity is the ordered model's. Scattering by disorder is left out, so the disordered alloy's may be several times lower, above all where it mixes unlike masses.", "The conductivity is a mean over directions, for the perfect lattice as it is at 0 K, whether or not that survives to this temperature.", "The strongest bonds set the cubic forces' share, which says little of a loosely held atom.", "The carriers' medians are weighted by the heat that each mode carries, and that of the free path needn't be the product of the other two. These medians follow whichever modes still carry the heat, so more scattering can raise them.", "The carriers' speed along a direction is only its part that way, and the figures that name no direction are of the mean.", "Branches are counted from the lowest at each wavevector.", "The phonons' mesh has 1,350 wavevectors, and a listed mode's share of the heat is that of all its equivalent wavevectors together. The modes nearest Γ also stand for the longer waves that the mesh misses, so their shares, and those of the lowest frequencies, depend on the mesh.", "Tunnelling between branches is in the conductivity, and is left out of the shares of the heat and of the medians.", "The heat capacity and the diffusivity too are the vibrations' alone.", "Wavevectors q are in the reciprocal axes of the conventional cell.", "The remaining notes are on the crystal's structure and ground state.", "r²SCAN can choose the wrong magnetic order, or give one to a crystal that really has none."], "caution": "Some of these results are doubtful; see the notes after them.", "structure": {"cell": {"a": 13.348, "b": 3.723, "c": 6.477, "beta": 99.13}, "sites": [["Sr", "4i", 0.1387, 0, 0.3964], ["Ca", "4i", 0.3334, 0, 0.1266], ["N", "4i", 0.2593, 0, 0.7623], ["N", "4i", 0.4736, 0, 0.4119]], "relaxed_in": "r²SCAN", "starting_structure": "a calculated one, made by putting other elements into a structure from the Materials Project or the Crystallography Open Database and relaxing it with the learned potential PET-OMat"}, "values": {"conductivity_W_per_m_K": 5.2, "conductivity_by_axis_W_per_m_K": {"a": 3.7, "b": 7.1, "c": 4.7}, "principal_conductivities_W_per_m_K": [3.5, 5.1, 7.1], "isotopically_pure_conductivity_W_per_m_K": 5.3, "conductivity_in_100_nm_grains_W_per_m_K": 3.8, "conductivity_by_axis_within_one_100_nm_grain_W_per_m_K": {"a": 2.5, "b": 5.6, "c": 3.2}, "frequency_below_which_heat_is_carried_in_100_nm_grains_cm-1": {"50%": 84, "90%": 248}, "percent_of_heat_by_the_lowest_three_branches_in_100_nm_grains": 65, "lattice_thermal_diffusivity_mm2_per_s": 3.0, "isochoric_heat_capacity_MJ_per_m3_K": 1.77, "heat_carriers": {"median_free_path_nm": 24, "median_speed_km_per_s": 2.8, "median_lifetime_ps": 8.5, "percent_of_heat_capacity_that_carries_half_the_heat": 2.0}, "heat_carriers_along_the_best_direction": {"median_speed_km_per_s": 2.1, "median_lifetime_ps": 6.2, "percent_of_heat_capacity_that_carries_half_the_heat": 2.5}, "heat_carriers_along_the_worst_direction": {"median_speed_km_per_s": 2.1, "median_lifetime_ps": 13, "percent_of_heat_capacity_that_carries_half_the_heat": 0.53}, "frequency_below_which_heat_is_carried_cm-1": {"50%": 68, "90%": 205}, "percent_of_heat_by_frequency_cm-1": {"0 to 50": 35, "50 to 100": 35, "100 to 150": 12, "150 to 200": 8, "200 to 250": 3, "250 to 300": 2, "over 300": 5}, "percent_of_heat_by_branch": {"1": 24, "2": 24, "3": 25, "4": 2, "5": 2, "6": 3, "7 to 24": 19}, "modes_that_carry_the_most_heat": [{"branch": 3, "at": "q = (0, 1/15, 0)", "equivalent_wavevectors": 2, "frequency_cm-1": 34, "speed_km_per_s": 5.5, "lifetime_ps": 50, "percent_of_heat": 2.4}, {"branch": 3, "at": "q = (1/5, 0, 0)", "equivalent_wavevectors": 2, "frequency_cm-1": 28, "speed_km_per_s": 5.5, "lifetime_ps": 59, "percent_of_heat": 2.2}, {"branch": 3, "at": "q = (0, 0, 1/9)", "equivalent_wavevectors": 2, "frequency_cm-1": 34, "speed_km_per_s": 5.8, "lifetime_ps": 32, "percent_of_heat": 1.6}, {"branch": 2, "at": "q = (1/5, 1/15, 0)", "equivalent_wavevectors": 4, "frequency_cm-1": 28, "speed_km_per_s": 3.6, "lifetime_ps": 48, "percent_of_heat": 1.5}, {"branch": 3, "at": "q = (0, 1/15, 1/9)", "equivalent_wavevectors": 4, "frequency_cm-1": 47, "speed_km_per_s": 5.3, "lifetime_ps": 21, "percent_of_heat": 1.5}, {"branch": 3, "at": "q = (1/5, 0, −1/9)", "equivalent_wavevectors": 2, "frequency_cm-1": 34, "speed_km_per_s": 4.8, "lifetime_ps": 44, "percent_of_heat": 1.3}, {"branch": 2, "at": "q = (0, 0, 1/9)", "equivalent_wavevectors": 2, "frequency_cm-1": 19, "speed_km_per_s": 3.3, "lifetime_ps": 79, "percent_of_heat": 1.3}, {"branch": 3, "at": "q = (1/5, 1/15, 0)", "equivalent_wavevectors": 4, "frequency_cm-1": 41, "speed_km_per_s": 5.1, "lifetime_ps": 17, "percent_of_heat": 1.1}], "heat_capacity_weighted_anharmonic_linewidth_percent_of_frequency": 2.0, "cubic_forces_at_classical_thermal_displacements_percent_of_harmonic": 19, "four_phonon_percent_of_heat_carrying_phonons_scattering": 5, "tunnelling_percent_of_conductivity": 3}, "ground_state": {"method": "r²SCAN", "program": "dft", "energy_above_hull_meV_per_atom": 5, "magnetic_order": "antiferromagnetic"}, "notes_on_the_results": {"notes": ["The force constants were fitted to the forces in 86 randomly displaced supercells, without the long-range forces of Born charges, which couldn't be calculated.", "The isotopes' scattering is by Tamura's formula, with each atom's density of modes from our own sum over 41,666 wavevectors, in place of phono3py's widths.", "The four-phonon rates are our own sum of the golden rule. Beside the quartic constants, their amplitude has the cubic ones in second order, which cancel much of the quartic term where stiff bonds swing.", "Resonances, which the three-phonon rates already count, are subtracted from the four-phonon ones, and a rate that then falls below zero is set to zero.", "The direction of the lowest principal value lies 22° from a.", "The forces are those of the antiferromagnetic state that was calculated, at 0 K. Its spins then have less symmetry than the crystal, so the fit averages the force constants over their domains, and misses the harmonic forces by 1.3%. Heat that the spins carry is left out, and so is their scattering of phonons. That scattering would lower the lattice's part, above all where the spins are disordered. In our test at 300 K, MnF₂, MnO and MnTe, and NiO and Fe₂O₃ with a U, came out at 0.7 to 1.4 times their measured conductivities, but Cr₂O₃ at 3.4 times.", "The conductivity would be 5% higher without four-phonon scattering, and 2% lower in the relaxation-time approximation.", "Our own correction for the longest sound waves, which phono3py's mesh samples poorly, gives 9% of the conductivity.", "The grains' walls are taken to scatter every phonon. The conductivity in grains includes 0.18 W/(m K) of tunnelling, which was calculated again with the walls' scattering added to the modes' widths. The values by axis within one grain include tunnelling.", "Tunnelling isn't calculated again for the mean values without four-phonon scattering and with one isotope of each element, but is held at 0.18 W/(m K).", "By the fitted force constants, the lowest optical mode at Γ is 115 cm⁻¹, moving the atoms mostly along b, with 99% of its kinetic energy on Sr; and the lowest mode of the waves that double the cell, at q = (0, 0, 1/2), is 52 cm⁻¹, moving the atoms mostly along a, with 74% of its kinetic energy on Sr, 15% on N and 11% on Ca. A mode can be low because its atoms are heavy, so these shares needn't show which atom is held most loosely.", "A separate calculation of its harmonic spectrum, by frozen waves, found no imaginary mode at its own wavevectors.", "The remaining notes are on the crystal's structure and ground state.", "Where a spin is spread over several atoms, as here, the gap in r²SCAN was typically about half of HSE06's in our tests."]}, "run_times": {"this_property": ["Drawing of randomly displaced supercells: 2 s on 4 vCPUs (Intel Xeon).", "r²SCAN single point, 90 runs (spin-polarised): from 16 s (64 atoms, 6 k-points) to 63 s (80 atoms, 2×2×2 k-mesh) on 16 vCPUs (AMD EPYC), summing to 49 min.", "PBEsol single point (16 atoms, 36 k-points, spin-polarised): 16 s on 4 vCPUs (AMD EPYC).", "PBEsol single point (16 atoms, 150 k-points, spin-polarised): 19 s on 16 vCPUs (AMD EPYC).", "PBEsol relaxation (16 atoms, 64 k-points, spin-polarised, 6 steps): 14 s on 16 vCPUs (AMD EPYC).", "PBEsol single point with band energies, 3 runs (16 atoms, 150 k-points, spin-polarised): from 17 s (bands at 44 k-points) to 26 s (bands at 240 k-points) on 16 vCPUs (AMD EPYC), summing to 65 s.", "phono3py and our own script, phonon Boltzmann transport with three-phonon scattering and randomly sampled four-phonon processes, after a fit of force constants to given forces (8 atoms, 1,350 three-phonon q-points): 26 min on 16 vCPUs (AMD EPYC).", "Together these used 20 vCPU-hours."]}}